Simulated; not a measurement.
{"formula": "BaWO4", "space_group": "P2_1/c", "property": "effective masses", "method": {"name": "r²SCAN without spin–orbit coupling or phonons, as the bare bands' conductivity masses, averaged over each edge's carriers at 300 K", "program": "The DFT code and BoltzTraP2 26.3.1"}, "notes": ["A carrier's mass is the harmonic mean over directions.", "The distance to the next band is the least at one k-point, among the states within 0.1 eV of the edge.", "A density-of-states mass gives the effective density of states at 300 K, and can lie under the conductivity mass where a band isn't parabolic.", "Spin–orbit coupling on its heavy atoms can change the masses markedly.", "Coordinates of k are in the reciprocal axes of the conventional cell.", "The remaining notes are on the crystal's structure and ground state.", "A real form can lie above another if it is made at high pressure or temperature. DFT can also misrank two forms, as r²SCAN puts rutile above anatase, and hcp Co above bcc.", "In a wide-gap oxide of Ti, V, Nb, Ta, Mo or W, the gap in r²SCAN is typically 0 to 15% below the measured edge of absorption, by our tests."], "caution": "Some of these results are doubtful; see the notes after them.", "values": {"electron_mass_mₑ": 5.7, "electron_masses_by_direction_mₑ": {"along b": 3.5, "at 13° from a": 5.2, "at 13° from the normal to the ab plane": 18}, "electron_density_of_states_mass_mₑ": 6.4, "effective_density_of_conduction_states_at_300_K_per_cm3": 4e+20, "conduction_bottom_at": "near k = (0.5, 0.37, 0)", "distance_to_the_next_conduction_band_eV": 0.0, "hole_mass_mₑ": 7.1, "hole_masses_by_direction_mₑ": {"at 2° from a": 5.0, "along b": 6.5, "at 2° from the normal to the ab plane": 14}, "hole_density_of_states_mass_mₑ": 5.2, "effective_density_of_valence_states_at_300_K_per_cm3": 2.9e+20, "valence_top_at": "Γ", "distance_to_the_next_valence_band_eV": 0.0}, "structure": {"cell": {"a": 7.513, "b": 7.168, "c": 14.758, "beta": 116.23}, "sites": [["Ba", "4e", -0.0002, 0.1539, 0.1574], ["Ba", "4e", 0.4969, 0.5633, 0.8536], ["W", "4e", 0.0112, 0.1563, 0.4186], ["W", "4e", 0.4269, 0.5546, 0.5838], ["O", "4e", 0.1237, 0.0736, 0.5746], ["O", "4e", 0.1437, 0.7515, 0.7056], ["O", "4e", 0.1606, 0.1358, 0.974], ["O", "4e", 0.1779, 0.0232, 0.3875], ["O", "4e", 0.2235, 0.7264, 0.5465], ["O", "4e", 0.3797, 0.0856, 0.1718], ["O", "4e", 0.374, 0.1885, 0.83], ["O", "4e", 0.4223, 0.635, 0.4464]], "relaxed_in": "r²SCAN", "starting_structure": "a calculated one from the Materials Project"}, "ground_state": {"method": "r²SCAN", "program": "dft", "energy_above_hull_meV_per_atom": 35, "magnetic_order": "none"}, "notes_on_the_results": {"notes": ["The remaining notes are on the crystal's structure and ground state.", "The crystal lies 35 meV per atom above another structure of this formula, one from the Materials Project in space group I4_1/a."], "on_the_method": {"known_error": "We have no test on bands as narrow as its electrons' and holes', whose masses depend strongly on the functional, and whose real carriers often hop as small polarons."}}, "run_times": {"this_property": ["r²SCAN single point with band energies, 5 runs (48 atoms, 18 k-points): from 19 s (bands at 30 k-points) to 2.0 min (bands at 320 k-points) on 16 vCPUs (AMD EPYC), summing to 6.7 min.", "BoltzTraP2, band interpolation and Boltzmann transport (48 atoms, 22 bands, 326 irreducible k-points): 7 s on 4 vCPUs (AMD EPYC).", "Together these used 1.8 vCPU-hours."]}}